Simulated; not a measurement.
{"title": "Na dissolved in Pd₂Si", "series": ["Guests in Pd₂Si, between the sites", "Guests in Pd₂Si, on the Pd site", "Guests in Pd₂Si, on the Si site", "Na in silicides, between the sites", "Na in silicides, on a metal's site", "Na in silicides, on a non-metal's site"], "method": "Plane-wave PAW DFT in our DFT code, in a neutral periodic cell of the ideal crystal, of fixed size, at 0 K, with no zero-point energy or spin–orbit coupling. The learned potential PET-OMat-S 1.0 proposed starting structures, and gives none of the values. r²SCAN relaxed them with quicker settings: a 2×2×2 k-mesh, a smearing of 0.2 eV, coarser grids, larger cores for a host's late metals, and plane waves that fade out around 390 eV. r²SCAN's energies are single points at those structures, on a 6×6×5 mesh (interpolated from a coarser one) with that cutoff at 390 eV and a search for lower electronic and magnetic states, and are extrapolated from a smearing of 0.1 eV to none. PBEsol, RPBE and optB86b-vdW gave single points on the coarse mesh, with spin only where r²SCAN has moments and with those structures stretched to each one's own lattice, and take r²SCAN's correction for the mesh.", "definitions": "A solution energy is that of putting one guest atom in the crystal, and is positive where that costs energy. The guest comes from body-centred cubic Na. A removed host atom goes to a reservoir at either of two limits. Each is where the host meets that pure element (face-centred cubic Pd; diamond-cubic Si) or, if that comes first, where the other element's vacancies cost nothing. Each method has its own limits, which are named as in r²SCAN. These are outer bounds, which ignore antisites, the host's other compounds and any that the guest would form. A relaxation volume is by how much the defect would swell the crystal at a fixed shape (which the bulk modulus also assumes), from the cell's pressure. The strain energy is roughly what that swelling would take off the solution energy, and hasn't been taken off. A route's highest saddle includes the making of any vacancy, and so is its activation energy in equilibrium, along its easiest direction. Routes and sites that aren't listed aren't compared, and may be lower.", "known_errors": "These solution energies haven't been checked against measurements. Interstitials' barriers in compounds haven't been checked against measurements. In compounds, activation energies were on average 51% off the measured ones, and 9 of 10 were too high. That misses our mark for the values. In tests, a final mesh 1.6 times as dense moved 9 solution energies by 0.03 eV on average (0.9% of their size, and 0.06 eV at most). Cells of twice the size moved 15 solution energies by 0.05 eV on average (1.4% of their size, and 0.19 eV at most). VASP in our DFT code's place moved 9 solution energies by 0.01 eV on average (0.3% of their size, and 0.03 eV at most).", "host": {"name": "Pd₂Si", "structure": "Fe₂P type", "space_group": "P-62m (189)", "r²SCAN lattice constants, Å": [6.468, 6.468, 3.505], "r²SCAN bulk modulus, GPa": 194, "supercell": "108 sites, at least 11.2 Å from their images", "formation energy, eV per atom": {"r²SCAN": -0.69, "PBEsol": -0.76, "RPBE": -0.66, "optB86b-vdW": -0.67}, "r²SCAN mean Bader charges, e": {"Pd": -0.39, "Si": 0.78}, "r²SCAN chemical potentials, in eV from the pure elements'": {"Pd-rich": {"Pd": 0.0, "Si": -2.08}, "Si-rich": {"Pd": -1.04, "Si": 0.0}}}, "sites": {"on the Pd site": {"solution energy, eV": {"against pure Pd": {"r²SCAN": 0.89, "PBEsol": 1.12, "RPBE": 0.98, "optB86b-vdW": 0.94}, "Pd-rich": {"r²SCAN": 0.89, "PBEsol": 1.12, "RPBE": 0.98, "optB86b-vdW": 0.94}, "Si-rich": {"r²SCAN": -0.15, "PBEsol": -0.03, "RPBE": -0.01, "optB86b-vdW": -0.07}}, "agreement": "r²SCAN, PBEsol, RPBE and optB86b-vdW put its value against pure Pd from 0.89 to 1.12 eV, a spread of 26% of r²SCAN's value.", "in r²SCAN": {"guest's nearest atoms' distances, Å": {"Pd": [2.78, 2.78, 2.92, 2.92, 2.92, 2.92, 3.11, 3.16, 3.34, 3.36, 3.48, 3.48], "Si": [2.8, 2.83, 2.83, 2.83, 2.84]}, "guest's Bader charge, e": 0.79, "guest's Bader volume, Å³": 7.1, "guest's moment, μB": 0.0, "relaxation volume, Å³": 5.1, "those distances in the perfect crystal, Å": {"Si": [2.55, 2.65, 2.65, 2.65, 2.65], "Pd": [2.82, 2.82, 2.85, 2.85, 2.85, 2.85]}, "guest's distance from the site, Å": 0.15, "largest move of a host atom, Å": 0.25, "strain energy of the fixed cell, eV": 0.01, "atoms around the guest (x y z from it, Å)": "Pd 2.06 0.00 -1.87; Pd 2.06 0.00 1.87; Si -2.80 0.01 0.00; Si 0.56 -1.94 1.98; Si 0.56 -1.94 -1.98; Si 0.57 1.95 1.98; Si 0.57 1.95 -1.98; Pd -1.85 -1.47 1.71; Pd -1.84 1.48 1.72; Pd -1.85 -1.47 -1.72; Pd -1.84 1.48 -1.72; Pd 2.28 2.12 0.00; Pd 2.34 -2.13 0.00; Pd -0.56 -3.29 0.00; Pd -0.59 3.31 0.00; Pd -0.18 0.00 3.47; Pd -0.18 0.00 -3.48", "each Wyckoff site's energy over the lowest, with the quicker settings, eV": [["3f", 1.49], ["3g", 0.0]]}}, "on the Si site": {"solution energy, eV": {"against pure Si": {"r²SCAN": 1.73, "PBEsol": 2.42, "RPBE": 1.73, "optB86b-vdW": 1.95}, "Pd-rich": {"r²SCAN": -0.35, "PBEsol": 0.13, "RPBE": -0.25, "optB86b-vdW": -0.08}, "Si-rich": {"r²SCAN": 1.73, "PBEsol": 2.42, "RPBE": 1.73, "optB86b-vdW": 1.95}}, "agreement": "r²SCAN, PBEsol, RPBE and optB86b-vdW put its value against pure Si from 1.73 to 2.42 eV, a spread of 40% of r²SCAN's value.", "in r²SCAN": {"guest's nearest atoms' distances, Å": {"Pd": [2.6, 2.6, 2.6, 2.84, 2.84, 2.84, 2.84, 2.85, 2.85], "Si": [3.25, 3.25]}, "guest's Bader charge, e": 0.76, "guest's Bader volume, Å³": 7.1, "guest's moment, μB": 0.0, "relaxation volume, Å³": 8.5, "those distances in the perfect crystal, Å": {"Pd": [2.41, 2.41, 2.41, 2.65, 2.65, 2.65, 2.65, 2.65, 2.65]}, "guest's distance from the site, Å": 0.0, "largest move of a host atom, Å": 0.25, "strain energy of the fixed cell, eV": 0.03, "atoms around the guest (x y z from it, Å)": "Pd 1.65 -2.01 0.00; Pd 0.92 2.44 0.00; Pd -2.57 -0.42 0.00; Pd -0.72 -2.09 1.79; Pd -1.45 1.66 1.80; Pd -0.72 -2.09 -1.79; Pd -1.45 1.66 -1.80; Pd 2.17 0.43 1.79; Pd 2.17 0.43 -1.80; Si 0.00 0.00 3.25; Si 0.00 0.00 -3.25", "each Wyckoff site's energy over the lowest, with the quicker settings, eV": [["2c", 0.0], ["1b", 1.5]]}}, "added, as an interstitial": {"solution energy, eV": {"r²SCAN": 1.04, "PBEsol": 1.52, "RPBE": 1.1, "optB86b-vdW": 1.26}, "agreement": "r²SCAN, PBEsol, RPBE and optB86b-vdW put it from 1.04 to 1.52 eV, a spread of 46% of r²SCAN's value.", "in r²SCAN": {"form": "The guest lies off the sites, 1.75 Å from the nearest. Empty or shared sites: Si (1.8 Å from the guest), Si (1.8 Å from the guest). An atom of Si (2.7 Å from the guest) lies off the sites, 2.37 Å from an atom of Pd. An atom of Si (2.7 Å from the guest) lies off the sites, 2.37 Å from an atom of Pd.", "guest's nearest atoms' distances, Å": {"Pd": [2.56, 2.56, 2.57, 2.91, 2.91, 2.91, 2.91, 2.92, 2.92], "Si": [2.75, 2.75]}, "guest's Bader charge, e": 0.76, "guest's Bader volume, Å³": 6.8, "guest's moment, μB": 0.0, "relaxation volume, Å³": 20.6, "atoms around the guest (x y z from it, Å)": "Pd -1.82 -1.80 0.00; Pd 2.48 -0.65 0.00; Pd -0.66 2.48 0.00; Si 0.00 0.01 2.75; Si 0.00 0.01 -2.75; Pd 0.79 -2.14 -1.82; Pd 0.79 -2.14 1.82; Pd -2.24 0.41 -1.81; Pd -2.24 0.41 1.81; Pd 1.47 1.76 -1.81; Pd 1.47 1.76 1.81", "strain energy of the fixed cell, eV": 0.17}}}, "compared": {"Pd-rich": {"lowest of these sites": {"r²SCAN": "Si site", "PBEsol": "Si site", "RPBE": "Si site", "optB86b-vdW": "Si site"}, "each route's highest saddle over the guest on its lowest site, eV": {"as an interstitial": {"r²SCAN": 3.97, "PBEsol": 4.04, "RPBE": 3.7, "optB86b-vdW": 3.84}, "by Pd vacancies": {"r²SCAN": 3.87, "PBEsol": 3.95, "RPBE": 3.64, "optB86b-vdW": 3.78}}, "lowest of these routes": {"r²SCAN": "by Pd vacancies", "PBEsol": "by Pd vacancies", "RPBE": "by Pd vacancies", "optB86b-vdW": "by Pd vacancies"}}, "Si-rich": {"lowest of these sites": {"r²SCAN": "Pd site", "PBEsol": "Pd site", "RPBE": "Pd site", "optB86b-vdW": "Pd site"}, "each route's highest saddle over the guest on its lowest site, eV": {"as an interstitial": {"r²SCAN": 3.77, "PBEsol": 4.2, "RPBE": 3.46, "optB86b-vdW": 3.83}, "by Pd vacancies": {"r²SCAN": 1.6, "PBEsol": 1.81, "RPBE": 1.42, "optB86b-vdW": 1.75}}, "lowest of these routes": {"r²SCAN": "by Pd vacancies", "PBEsol": "by Pd vacancies", "RPBE": "by Pd vacancies", "optB86b-vdW": "by Pd vacancies"}}}, "run_times": ["r²SCAN relaxation of the perfect supercell, in our DFT code (108 atoms): 83 s on 16 vCPUs (AMD EPYC).", "r²SCAN single points at the full cutoff, on the fine mesh with a search for lower electronic states, and on the coarse mesh, in our DFT code, 5 runs (108 to 109 atoms): 27 to 36 s each on one H100.", "single points in PBEsol, RPBE, optB86b-vdW, in our DFT code, 4 runs (108 to 109 atoms): 11 to 14 s each on one H100.", "relaxations of a reference crystal or molecule in each functional, in our DFT code, 8 runs (1 to 9 atoms): 5 to 43 s each on 8 vCPUs (AMD EPYC, Intel Xeon).", "a search for single sites' forms with the learned potential PET-OMat-S 1.0, which only proposes structures, 2 runs (108 atoms): 143 to 151 s each on 4 vCPUs (AMD EPYC).", "r²SCAN relaxations of one site, in our DFT code, 2 runs (108 atoms): 149 to 181 s each on 8 vCPUs (AMD EPYC 9755).", "a search for forms and paths with the learned potential PET-OMat-S 1.0, which only proposes structures, 2 runs (109 atoms): 1,377 to 1,568 s each on 8 vCPUs (AMD EPYC).", "a stretch of the search for the lowest path, which is many r²SCAN relaxations and elastic bands, in our DFT code (109 atoms): 291 s on one H100."]}